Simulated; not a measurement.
{"formula": "C6H9CdCl2N3S", "space_group": "P-1", "property": "electric field gradients and quadrupole couplings", "method": {"name": "r²SCAN+rVV10", "program": "dft", "known_error": "In our tests on 74 crystals, 83 quadrupole couplings of various elements lay typically 10% from the measured ones, and within 25% four times in five, though small ones can be far off."}, "notes": ["The gradients are for atoms at rest. Vzz is the tensor's principal value of largest size. A coupling is the size of eQVzz/h, for the isotope's tabulated quadrupole moment Q (Stone, IAEA, INDC(NDS)-0833, 2021). A site's number counts its element's sites in the structure's order.", "Our tests had no ²H, and no ¹⁴N in a molecule. Where water or a CH₃, NH₃ or NH₄ group turns, a measured coupling is an average, and can be far smaller.", "The remaining notes are on the crystal's structure and ground state.", "In a crystal of molecules, the gap in r²SCAN+rVV10 was typically 35 to 45% narrower than by G₀W₀ in our tests."], "caution": "Some of these results are doubtful; see the notes after them.", "values": {"sites": {"Cd": {"Vzz_1e21_V_per_m2": 4.78, "asymmetry": 0.76}, "C1": {"Vzz_1e21_V_per_m2": 1.35, "asymmetry": 0.34}, "C2": {"Vzz_1e21_V_per_m2": -3.24, "asymmetry": 0.15}, "C3": {"Vzz_1e21_V_per_m2": 1.64, "asymmetry": 0.4}, "C4": {"Vzz_1e21_V_per_m2": 2.76, "asymmetry": 0.72}, "C5": {"Vzz_1e21_V_per_m2": 1.05, "asymmetry": 0.34}, "C6": {"Vzz_1e21_V_per_m2": -2.4, "asymmetry": 0.99}, "N1": {"Vzz_1e21_V_per_m2": -7.9, "asymmetry": 0.33, "isotope": "14N", "quadrupole_coupling_size_MHz": 3.9, "highest_NQR_line_MHz": 3.25}, "N2": {"Vzz_1e21_V_per_m2": 9.05, "asymmetry": 0.48, "isotope": "14N", "quadrupole_coupling_size_MHz": 4.47, "highest_NQR_line_MHz": 3.89}, "N3": {"Vzz_1e21_V_per_m2": -5.41, "asymmetry": 0.59, "isotope": "14N", "quadrupole_coupling_size_MHz": 2.67, "highest_NQR_line_MHz": 2.4}, "H1": {"Vzz_1e21_V_per_m2": 2.73, "asymmetry": 0.02, "isotope": "2H", "quadrupole_coupling_size_MHz": 0.189, "highest_NQR_line_MHz": 0.142}, "H2": {"Vzz_1e21_V_per_m2": 2.79, "asymmetry": 0.04, "isotope": "2H", "quadrupole_coupling_size_MHz": 0.193, "highest_NQR_line_MHz": 0.147}, "H3": {"Vzz_1e21_V_per_m2": 2.79, "asymmetry": 0.05, "isotope": "2H", "quadrupole_coupling_size_MHz": 0.193, "highest_NQR_line_MHz": 0.147}, "H4": {"Vzz_1e21_V_per_m2": 2.91, "asymmetry": 0.07, "isotope": "2H", "quadrupole_coupling_size_MHz": 0.201, "highest_NQR_line_MHz": 0.155}, "H5": {"Vzz_1e21_V_per_m2": 2.83, "asymmetry": 0.03, "isotope": "2H", "quadrupole_coupling_size_MHz": 0.195, "highest_NQR_line_MHz": 0.148}, "H6": {"Vzz_1e21_V_per_m2": 3.12, "asymmetry": 0.17, "isotope": "2H", "quadrupole_coupling_size_MHz": 0.216, "highest_NQR_line_MHz": 0.171}, "H7": {"Vzz_1e21_V_per_m2": 3.32, "asymmetry": 0.14, "isotope": "2H", "quadrupole_coupling_size_MHz": 0.23, "highest_NQR_line_MHz": 0.18}, "H8": {"Vzz_1e21_V_per_m2": 2.68, "asymmetry": 0.04, "isotope": "2H", "quadrupole_coupling_size_MHz": 0.185, "highest_NQR_line_MHz": 0.141}, "H9": {"Vzz_1e21_V_per_m2": 2.75, "asymmetry": 0.03, "isotope": "2H", "quadrupole_coupling_size_MHz": 0.19, "highest_NQR_line_MHz": 0.144}, "S": {"Vzz_1e21_V_per_m2": 20.5, "asymmetry": 0.34, "isotope": "33S", "quadrupole_coupling_size_MHz": 34.4, "highest_NQR_line_MHz": 17.5}, "Cl1": {"Vzz_1e21_V_per_m2": -7.6, "asymmetry": 0.56, "Vzz_axis": "towards a neighbouring H", "isotope": "35Cl", "quadrupole_coupling_size_MHz": 15.0, "highest_NQR_line_MHz": 7.89}, "Cl2": {"Vzz_1e21_V_per_m2": 9.0, "asymmetry": 0.4, "Vzz_axis": "towards a neighbouring Cd", "isotope": "35Cl", "quadrupole_coupling_size_MHz": 17.8, "highest_NQR_line_MHz": 9.12}}}, "structure": {"cell": {"a": 7.62, "b": 8.634, "c": 8.714, "alpha": 89.52, "beta": 110.79, "gamma": 103.81}, "sites": [["Cd", "2i", 0.2157, 0.0948, 0.1886], ["C", "2i", 0.2068, 0.3845, 0.7794], ["C", "2i", 0.2345, 0.3836, 0.6198], ["C", "2i", 0.2369, 0.5052, 0.5181], ["C", "2i", 0.2588, 0.4454, 0.3776], ["C", "2i", 0.2689, 0.5285, 0.2302], ["C", "2i", 0.2672, 0.1021, 0.587], ["N", "2i", 0.2553, 0.2548, 0.5391], ["N", "2i", 0.2684, 0.2947, 0.3903], ["N", "2i", 0.3132, 0.0806, 0.7446], ["H", "2i", 0.0987, 0.279, 0.7872], ["H", "2i", 0.1238, 0.5142, 0.1374], ["H", "2i", 0.1599, 0.4914, 0.7935], ["H", "2i", 0.2264, 0.6239, 0.5439], ["H", "2i", 0.3315, 0.6567, 0.2622], ["H", "2i", 0.329, 0.9707, 0.7822], ["H", "2i", 0.3593, 0.1689, 0.8369], ["H", "2i", 0.3412, 0.3911, 0.8844], ["H", "2i", 0.3538, 0.4794, 0.1747], ["S", "2i", 0.2242, 0.947, 0.4496], ["Cl", "2i", 0.0942, 0.8318, 0.993], ["Cl", "2i", 0.5061, 0.2202, 0.1226]], "relaxed_in": "r²SCAN+rVV10", "starting_structure": "a measured one from the Crystallography Open Database"}, "ground_state": {"method": "r²SCAN+rVV10", "program": "dft", "energy_above_hull_meV_per_atom": 221, "magnetic_order": "none"}, "notes_on_the_results": {"notes": ["By Löwdin's projections, Cl1's p orbital along the axis of Vzz holds 1.97 electrons, and the two across it 1.87 each on average; Cl2's p orbital along the axis of Vzz holds 1.83 electrons, and the two across it 1.93 each on average. These counts move charge from anions to cations, so they compare only between sites with like neighbours, and to about 0.03 electron. In our tests an imbalance of under 0.2 electron followed the gradient poorly.", "Where the asymmetry is near 1, Vzz's sign and axis say little."]}, "run_times": {"this_property": ["r²SCAN+rVV10 single point with electric field gradients (44 atoms, 80 k-points): 22 s on 16 vCPUs (Intel Xeon).", "r²SCAN+rVV10 single point (44 atoms, 80 k-points): 36 s on 16 vCPUs (AMD EPYC).", "Together these used 15 vCPU-minutes."]}}